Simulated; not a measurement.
{"formula": "Y2NiIr4Ga3", "space_group": "P-4m2", "property": "Bader charges", "method": {"name": "r²SCAN, with Bader's analysis of the density", "program": "our DFT code", "known_error": "In our tests on over 100 crystals, our DFT code's and VASP's mean charges of an element differed by 0.01 e in the median, and by about 0.3 e at most, in perchlorates, where our DFT code's match a calculation with all the electrons."}, "notes": ["Sites are numbered by element in the order of the structure's list, and are given only where an element's atoms differ by 0.05 e or more.", "A Bader charge is not an oxidation state: in a salt it's usually smaller, and in an alloy it also counts how the atoms share the space.", "Our own script averages the atoms' charges, and gives any maximum of the density on a bond between two like atoms of a non-metal or metalloid to those atoms.", "Electrons between the atoms, as in an electride, count as an atom's unless the density has a maximum there.", "The values leave out spin–orbit coupling.", "The remaining notes are on the crystal's structure and ground state.", "r²SCAN can give a metal moments that are too large, or that the real one lacks, and can choose the wrong order."], "caution": "The crystal's structure or ground state is in some doubt; see the notes after the results.", "values": {"mean_charges_e": {"Y": 1.86, "Ni": 0.02, "Ir": -1.25, "Ga": 0.42}, "charges_of_unlike_sites_e": {"Ir1": -1.0, "Ir2": -0.99, "Ir3": -1.51, "Ga1": 0.51, "Ga2": 0.38}, "mean_basin_volumes_Å3": {"Y": 14.9, "Ni": 13.1, "Ir": 23.0, "Ga": 13.0}}, "structure": {"cell": {"a": 4.078, "c": 10.462}, "sites": [["Y", "2g", 0, 0.5, 0.2501], ["Ni", "1a", 0, 0, 0], ["Ir", "1c", 0.5, 0.5, 0.5], ["Ir", "1d", 0, 0, 0.5], ["Ir", "2g", 0, 0.5, 0.8656], ["Ga", "1b", 0.5, 0.5, 0], ["Ga", "2g", 0, 0.5, 0.6338]], "relaxed_in": "r²SCAN", "starting_structure": "a calculated one from the Alexandria database"}, "ground_state": {"method": "r²SCAN", "program": "our DFT code", "energy_above_hull_meV_per_atom": 80, "magnetic_order": "ferromagnetic", "kind_of_order_is_decided_in_this_method": false}, "notes_on_the_results": {"notes": ["The remaining notes are on the crystal's structure and ground state.", "The magnetic order is undecided, since the lowest states are too close to rank with confidence."]}, "run_times": {"this_property": ["Our DFT code, r²SCAN single point with Bader charges (10 atoms, 864 k-points, spin-polarised): 59 s on 16 vCPUs (AMD EPYC)."]}}